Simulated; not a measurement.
{"formula": "Mg2PdZn3", "space_group": "R-3m", "property": "relaxed structure and formation energy", "method": {"name": "r²SCAN", "program": "dft", "known_error": "On alloys and other crystals with few anions or none in our tests, it missed measured formation enthalpies by 0.05 eV per atom and volumes by 1.5% on average. Its competing phases and elements may have used any of our builds. Put on one zero, their energies agreed within 0.13 meV per atom in nine of ten, but about one magnetic run in fifty ended in another state."}, "notes": ["A learned potential took the relaxation's first steps, and DFT finished it. No distortion of lower symmetry was looked for, except any that an order of spins or orbitals brings, so the crystal may be unstable against one.", "The hull is built from a list of measured and predicted phases of these elements, in the same method. Most of those were relaxed by a learned potential and then loosely by DFT, which in a few left the potential's cell as it was.", "In our tests the cohesive energies of 22 transition metals missed by 0.4 eV per atom on average, and a compound carries its elements' errors in proportion.", "The states at the Fermi level are averaged over about 0.1 eV.", "The formation energy is relative to hcp Mg, fcc Pd (ferromagnetic in r²SCAN, unlike the real metal; the moments lower that metal by about 10 meV per Pd atom) and hcp Zn."], "values": {"formation_energy_eV_per_atom": -0.409, "energy_above_hull_meV_per_atom": 0, "cohesive_energy_eV_per_atom": 2.4, "band_gap_eV": 0.0, "states_at_fermi_level_per_eV_per_atom": 0.27, "unenhanced_sommerfeld_coefficient_mJ_per_K2_per_mol_of_atoms": 0.63, "density_g_per_cm3": 6.09, "volume_Å3_per_atom": 15.95, "magnetic_order": "none", "dimensions_of_bonding": 3, "is_polar": false, "nearest_neighbours_Å": {"Zn–Zn": 2.54, "Pd–Zn": 2.6, "Mg–Pd": 2.97}, "neighbours": {"Mg": "3 Pd at 2.97 Å, 9 Zn (6 at 3.02 and 3 at 3.03 Å) and 4 Mg (3 at 3.10 and 1 at 3.28 Å)", "Pd": "6 Zn at 2.60 Å and 6 Mg at 2.97 Å [icosahedron]", "Zn": "4 Zn at 2.54 Å, 2 Pd at 2.60 Å and 6 Mg (4 at 3.02 and 2 at 3.03 Å) [icosahedron]"}, "lowest_mixture_of_other_formulas": [{"formula": "MgPdZn2", "space_group": "I4/mmm", "share_of_atoms": 0.444, "formation_energy_eV_per_atom": -0.435, "structure_is_from": "OQMD"}, {"formula": "MgZn2", "space_group": "P6_3/mmc", "share_of_atoms": 0.333, "formation_energy_eV_per_atom": -0.165, "structure_is_from": "the Materials Project"}, {"formula": "Mg2PdZn", "space_group": "Cmcm", "share_of_atoms": 0.222, "formation_energy_eV_per_atom": -0.471, "structure_is_by_analogy": true}], "energy_above_that_mixture_meV_per_atom": -56}, "structure": {"cell": {"a": 5.075, "c": 12.875}, "sites": [["Mg", "6c", 0, 0, 0.3724], ["Pd", "3a", 0, 0, 0], ["Zn", "9d", 0.5, 0, 0.5]], "relaxed_in": "r²SCAN", "before_relaxation": {"source": "a calculated one from the Alexandria database", "space_group": "C2/m", "cell": {"a": 8.847, "b": 5.168, "c": 5.272, "beta": 124.83}, "sites": [["Mg", "4i", 0.3713, 0, 0.1151], ["Pd", "2a", 0, 0, 0], ["Zn", "2c", 0, 0, 0.5], ["Zn", "4f", 0.25, 0.25, 0.5]]}}, "notes_on_the_results": {"notes": ["The crystal's relaxation began in space group C2/m with 6 atoms in the primitive cell, and ended within 0.03 Å of the higher symmetry of space group R-3m.", "No other structure of this formula was found to lie lower.", "No lower state came from starting with parallel or opposed spins.", "Its electrons could fill whole bands, but these overlap the next by at least 1.68 eV."]}, "run_times": {"relaxation_and_ground_state": ["The learned potential PET-MAD, first guess at the structure, which DFT may not use (6 atoms): 19 s on 4 vCPUs (Intel Xeon).", "r²SCAN single point (6 atoms, 105 k-points, spin-polarised): 11 s on 4 vCPUs (AMD EPYC).", "r²SCAN relaxation, 2 runs (6 atoms): 8 s (432 k-points, 6 steps) and 8 s (1,024 k-points, 4 steps) on 16 vCPUs (AMD EPYC).", "r²SCAN single point, 9 runs: from 6 s (6 atoms, 7×7×7 k-mesh, light settings) to 14 s (12 atoms, 196 k-points, spin-polarised, light settings) on 4 vCPUs (AMD EPYC), summing to 85 s.", "r²SCAN single point, 2 runs (12 atoms, spin-polarised, light settings): 8 s (256 k-points) and 11 s (216 k-points) on 16 vCPUs (AMD EPYC).", "r²SCAN single point with band energies (6 atoms, 448 k-points, bands at 247 k-points): 20 s on 4 vCPUs (AMD EPYC).", "Together these used 18 vCPU-minutes."]}}